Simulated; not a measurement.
{"formula": "Ca3TeS2", "space_group": "Immm", "property": "electric field gradients and quadrupole couplings", "method": {"name": "r²SCAN+rVV10", "program": "dft", "known_error": "In our tests on 74 crystals, 83 quadrupole couplings of various elements lay typically 10% from the measured ones, and within 25% four times in five, though small ones can be far off."}, "notes": ["The gradients are for atoms at rest. Vzz is the tensor's principal value of largest size. A coupling is the size of eQVzz/h, for the isotope's tabulated quadrupole moment Q (Stone, IAEA, INDC(NDS)-0833, 2021). A site's number counts its element's sites in the structure's order.", "Spin–orbit coupling is left out, which can move the gradients at and beside Te. In our tests it moved some heavy elements' by next to nothing, and Bi's in Bi₂Se₃ by over half.", "The remaining notes are on the crystal's structure and ground state.", "The gap in r²SCAN+rVV10 is typically 20 to 30% too narrow, by our tests."], "caution": "Some of these results are doubtful; see the notes after them.", "values": {"sites": {"Ca1": {"Vzz_1e21_V_per_m2": -1.32, "asymmetry": 0.15, "isotope": "43Ca", "quadrupole_coupling_size_MHz": 1.3, "highest_NQR_line_MHz": 0.278}, "Ca2": {"Vzz_1e21_V_per_m2": 1.39, "asymmetry": 0.14, "isotope": "43Ca", "quadrupole_coupling_size_MHz": 1.37, "highest_NQR_line_MHz": 0.293}, "Te": {"Vzz_1e21_V_per_m2": 5.07, "asymmetry": 0.13}, "S": {"Vzz_1e21_V_per_m2": 0.84, "asymmetry": 0.89, "Vzz_axis": "along b (towards a neighbouring Ca)", "isotope": "33S", "quadrupole_coupling_size_MHz": 1.41, "highest_NQR_line_MHz": 0.793}}}, "structure": {"cell": {"a": 4.148, "b": 5.966, "c": 12.539}, "sites": [["Ca", "2a", 0, 0, 0], ["Ca", "4i", 0, 0, 0.3163], ["Te", "2d", 0.5, 0, 0.5], ["S", "4j", 0.5, 0, 0.165]], "relaxed_in": "r²SCAN+rVV10", "starting_structure": "a calculated one from the Alexandria database"}, "ground_state": {"method": "r²SCAN+rVV10", "program": "dft", "energy_above_hull_meV_per_atom": 65, "magnetic_order": "none"}, "notes_on_the_results": {"notes": ["By Löwdin's projections, S's p orbital along the axis of Vzz holds 1.66 electrons, and the two across it 1.66 each on average. These counts move charge from anions to cations, so they compare only between sites with like neighbours, and to about 0.03 electron. In our tests an imbalance of under 0.2 electron followed the gradient poorly.", "Where the asymmetry is near 1, Vzz's sign and axis say little."]}, "run_times": {"this_property": ["r²SCAN+rVV10 single point with electric field gradients (6 atoms, 243 k-points): 9 s on 4 vCPUs (AMD EPYC).", "r²SCAN+rVV10 single point (6 atoms, 243 k-points): 10 s on 4 vCPUs (AMD EPYC).", "Together these used 76 vCPU-seconds."]}}